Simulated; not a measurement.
{"material": "La₀.₅Y₀.₅LuO₃/Sr₀.₅Pb₀.₅ZrO₃ on Ba₀.₅Pb₀.₅ZrO₃(001)", "family": "junctions of perovskite oxides", "design": {"substrate": "Ba0.5Pb0.5ZrO3", "face": "001", "first": "La0.5Y0.5LuO3", "second": "Sr0.5Pb0.5ZrO3"}, "junction": "La₀.₅Y₀.₅LuO₃/Sr₀.₅Pb₀.₅ZrO₃ on Ba₀.₅Pb₀.₅ZrO₃(001)", "structure": "perovskite", "substrate": "Ba₀.₅Pb₀.₅ZrO₃", "face": "(001)", "method": {"program": "dft", "version": "0.2.0 for most permittivities and relaxations of superlattices", "settings": "PAW at 520 eV. Each layer is relaxed in r²SCAN as a strained bulk crystal. Its band edges are those of a dielectric-dependent hybrid, which is PBE0 with its share of exact exchange set once to the inverse of the layer's electronic permittivity in r²SCAN. r²SCAN adds the shifts from a finer k-mesh and from spin–orbit coupling. The potentials at the atoms of an r²SCAN superlattice line up the two layers, whose middles are held while the interfaces relax, and the barriers are the mean of its two interfaces'."}, "check_against_measurements": {"summary": "The barrier for holes was compared with five measured junctions (Schafranek et al., 2011; Treske et al., 2015; Baniecki et al., 2017; Kim et al., 2019; Hoffmann et al., 2026), which are too few for a verdict. Two of the five are photoemission values that their authors think 0.3 and 0.4 eV too small, and two more junctions were left out since laboratories disagree. Its mean error was 0.58 eV in a value, more than the measured values' mean size of 0.34 eV, and 0.43 eV in a change between two junctions, which beats predicting no change (0.73 eV) only through one of the five. Two barriers calculated as 1.1 eV were measured as 0.16 and 0.30 eV, and one calculated as −0.54 eV as 0.15 eV. HSE06, which hadn't been chosen beforehand, did better on the same five, with 0.37 eV in a value and 0.16 eV in a change. The barrier for electrons did worse than predicting no change, with a mean error of 1.2 eV on six junctions, whose values were derived from valence offsets and gaps, or from tunnelling fits that their authors call underestimates (Kim et al., 2017 and 2019; Cho et al., 2021). Alloys and the gaps are unchecked.", "properties": {"barrier for holes": {"bar": "missed, with too few cases, an error in a change of 0.43 eV, against a bar of 0.35 and 0.73 for predicting no change, and an error in a value of 0.58 eV, against a bar of 0.17", "least_change_taken_as_resolved": "0.75 eV"}}, "failed": {"barrier for electrons": "an error in a change of 0.83 eV, against a bar of 0.13 and 0.27 for predicting no change"}}, "warnings": "An alloy is one small ordered cell, the interfaces are undoped, and the atoms don't vibrate. Whether a layer could be grown, or would relax its strain, separate or take another structure, is untested. Each bulk layer keeps a centre of inversion, so a ferroelectric is calculated unpolarised. The superlattice's free planes can polarise. In five junctions with a titanate, barring their moves in the plane changed the r²SCAN line-up by up to 0.05 eV. Relaxed in the DFT code's r²SCAN, eleven alloys' lattice constants lay from 0.1% below to 0.8% above the interpolated ones, so an alloy's strains can be out by that much. Two B cations in equal amounts are in rock-salt order, whose gap may be far from a random alloy's. The layers share an AO plane at one interface and a BO₂ plane at the other, and the barriers are the mean of the two. Those planes leave no charge even where the cations' valences differ, so any electron gas is left out.", "definitions": "The barrier for electrons is the second layer's conduction edge less the first's, and that for holes is the first's valence edge less the second's. Of the four methods, the last is the result, and the only one that the check against measurements speaks of. The substrate only sets the lattice in the plane. Strain is positive under tension, against a lattice that in an alloy is interpolated linearly between calculated ones.", "barriers_from_the_first_layer_into_the_second_eV": {"r²SCAN": {"electrons": -1.242, "holes": 0.133}, "HSE06": {"electrons": -1.314, "holes": -0.32}, "dielectric-dependent hybrid": {"electrons": -1.416, "holes": -0.487}, "that hybrid with spin–orbit coupling": {"electrons": -1.58, "holes": -0.345}}, "calculated_alignment": "straddling (type I)", "layers": [{"material": "La₀.₅Y₀.₅LuO₃", "is_an_ordered_model_of_an_alloy": true, "strains_along_the_cell_vectors_in_the_plane_percent": [1.06, 1.06], "principal_strains_in_the_plane_percent": [1.06, 1.06], "strain_along_the_growth_percent": -0.56, "mean_bonds_A": {"Lu–O": 2.22}, "warning": "The spin–orbit shift of a valence edge with Lu 4f in it is r²SCAN's, and is too large. In LaLuO₃ the DFT code gives 0.21 eV in r²SCAN, and 0.04 eV in the hybrid itself.", "mean_B_O_B_angles_degrees": {"in the plane": 140.1, "across the plane": 134.6}, "electronic_permittivity_r2scan": 4.25, "share_of_exact_exchange": 0.236, "orbitals_of_the_edges_r2scan": {"valence": {"O 2p": 0.782, "Lu 4f": 0.209}, "conduction": {"O 2p": 0.064, "Lu 5d": 0.255, "La 5d": 0.193, "La 4f": 0.421, "Y 4d": 0.062}}, "gap_eV": {"r²SCAN": 4.629, "HSE06": 5.913, "dielectric-dependent hybrid": 6.5, "that hybrid with spin–orbit coupling": 6.351}, "structure_before_relaxing_A": {"symbols": ["O", "O", "O", "O", "O", "O", "O", "O", "O", "O", "O", "O", "Lu", "Lu", "Lu", "Lu", "La", "Y", "La", "Y"], "cell": [[5.896, 0.0, 0.0], [0.0, 5.896, 0.0], [0.0, 0.0, 8.198831]], "positions": [[1.3266, 1.6214, -0.204959], [4.2746, 1.3266, 0.204959], [1.6214, 4.5694, -0.204959], [4.5694, 4.2746, 0.204959], [0.294817, 0.0, 2.049708], [2.653183, 2.948, 2.049708], [1.3266, 1.6214, 4.304375], [4.2746, 1.3266, 3.894457], [1.6214, 4.5694, 4.304375], [4.5694, 4.2746, 3.894457], [-0.294817, 0.0, 6.149124], [3.242817, 2.948, 6.149124], [0.0, 0.0, 0.0], [2.948, 2.948, 0.0], [0.0, 0.0, 4.099416], [2.948, 2.948, 4.099416], [2.948, 0.0, 2.049708], [0.0, 2.948, 2.049708], [2.948, 0.0, 6.149124], [0.0, 2.948, 6.149124]]}, "structure_after_relaxing_A": {"symbols": ["O", "O", "O", "O", "O", "O", "O", "O", "O", "O", "O", "O", "Lu", "Lu", "Lu", "Lu", "La", "Y", "La", "Y"], "cell": [[5.896, 0.0, 0.0], [0.0, 5.896, 0.0], [0.0, 0.0, 8.20441]], "positions": [[1.090726, 1.867318, 7.6179], [4.057487, 1.109924, 0.487496], [1.838513, 4.786076, 7.716913], [4.805274, 4.028682, 0.586509], [0.684967, 0.459576, 2.051102], [2.105183, 3.242244, 2.051102], [1.090726, 1.867318, 4.688714], [4.057487, 1.109924, 3.614709], [1.838513, 4.786076, 4.589701], [4.805274, 4.028682, 3.515695], [5.211033, -0.459576, 6.153307], [3.790817, 2.653756, 6.153307], [-0.0, 0.0, 0.0], [2.948, 2.948, 0.0], [-0.0, 0.0, 4.102205], [2.948, 2.948, 4.102205], [2.984602, -0.280905, 2.051102], [-0.055897, 2.67924, 2.051102], [2.911398, 0.280905, 6.153307], [0.055897, 3.21676, 6.153307]]}}, {"material": "Sr₀.₅Pb₀.₅ZrO₃", "is_an_ordered_model_of_an_alloy": true, "strains_along_the_cell_vectors_in_the_plane_percent": [1.15, 1.15], "principal_strains_in_the_plane_percent": [1.15, 1.15], "strain_along_the_growth_percent": -0.92, "mean_bonds_A": {"Zr–O": 2.112}, "mean_B_O_B_angles_degrees": {"in the plane": 158.2, "across the plane": 155.2}, "electronic_permittivity_r2scan": 5.02, "share_of_exact_exchange": 0.199, "orbitals_of_the_edges_r2scan": {"valence": {"O 2p": 0.778, "Pb 6s": 0.212, "Pb 6p": 0.006}, "conduction": {"O 2p": 0.022, "Zr 4d": 0.958, "Pb 6p": 0.016}}, "gap_eV": {"r²SCAN": 3.52, "HSE06": 4.279, "dielectric-dependent hybrid": 4.597, "that hybrid with spin–orbit coupling": 4.426}, "structure_before_relaxing_A": {"symbols": ["O", "O", "O", "O", "O", "O", "O", "O", "O", "O", "O", "O", "Zr", "Zr", "Zr", "Zr", "Sr", "Pb", "Sr", "Pb"], "cell": [[5.896, 0.0, 0.0], [0.0, 5.896, 0.0], [0.0, 0.0, 8.186669]], "positions": [[1.3266, 1.6214, -0.204678], [4.2746, 1.3266, 0.204678], [1.6214, 4.5694, -0.204678], [4.5694, 4.2746, 0.204678], [0.294784, 0.0, 2.046667], [2.653216, 2.948, 2.046667], [1.3266, 1.6214, 4.298013], [4.2746, 1.3266, 3.888657], [1.6214, 4.5694, 4.298013], [4.5694, 4.2746, 3.888657], [-0.294784, 0.0, 6.140002], [3.242784, 2.948, 6.140002], [0.0, 0.0, 0.0], [2.948, 2.948, 0.0], [0.0, 0.0, 4.093335], [2.948, 2.948, 4.093335], [2.948, 0.0, 2.046667], [0.0, 2.948, 2.046667], [2.948, 0.0, 6.140002], [0.0, 2.948, 6.140002]]}, "structure_after_relaxing_A": {"symbols": ["O", "O", "O", "O", "O", "O", "O", "O", "O", "O", "O", "O", "Zr", "Zr", "Zr", "Zr", "Sr", "Pb", "Sr", "Pb"], "cell": [[5.896, 0.0, 0.0], [0.0, 5.896, 0.0], [0.0, 0.0, 8.166816]], "positions": [[1.344059, 1.605698, 7.804584], [4.247532, 1.301931, 0.31133], [1.648468, 4.594069, 7.855486], [4.551941, 4.290302, 0.362232], [0.455771, 0.053818, 2.041704], [2.515182, 3.02651, 2.041704], [1.344059, 1.605698, 4.44564], [4.247532, 1.301931, 3.772078], [1.648468, 4.594069, 4.394738], [4.551941, 4.290302, 3.721176], [5.440229, -0.053818, 6.125112], [3.380818, 2.86949, 6.125112], [-0.0, 0.0, -0.0], [2.948, 2.948, -0.0], [-0.0, 0.0, 4.083408], [2.948, 2.948, 4.083408], [2.976157, -0.140564, 2.041704], [-0.101553, 2.88764, 2.041704], [2.919843, 0.140564, 6.125112], [0.101553, 3.00836, 6.125112]]}}], "superlattice": {"thicknesses_A": {"La₀.₅Y₀.₅LuO₃": 22.6, "Sr₀.₅Pb₀.₅ZrO₃": 26.5}, "atoms_held": [1, 3, 6, 8, 11, 14, 17, 20, 23, 26, 29, 31, 34, 36, 39, 42, 45, 48, 51, 53, 56, 59, 63, 66, 70, 73, 76, 79, 82, 85, 89, 92, 95, 98, 102, 105, 108, 111, 115, 118], "structure_before_relaxing_A": {"symbols": ["O", "O", "O", "O", "O", "O", "O", "O", "O", "O", "O", "O", "O", "O", "O", "O", "O", "O", "O", "O", "O", "O", "O", "O", "O", "O", "O", "O", "O", "O", "O", "O", "O", "Lu", "Lu", "Lu", "Lu", "Lu", "Lu", "Lu", "Lu", "Lu", "Lu", "Lu", "La", "La", "La", "Y", "Y", "Y", "La", "La", "Y", "Y", "Y", "O", "O", "O", "O", "O", "O", "O", "O", "O", "O", "O", "O", "O", "O", "O", "O", "O", "O", "O", "O", "O", "O", "O", "O", "O", "O", "O", "O", "O", "O", "O", "O", "O", "O", "O", "O", "O", "O", "O", "Zr", "Zr", "Zr", "Zr", "Zr", "Zr", "Zr", "Zr", "Zr", "Zr", "Zr", "Zr", "Zr", "Sr", "Sr", "Sr", "Pb", "Pb", "Pb", "Sr", "Sr", "Sr", "Sr", "Pb", "Pb", "Pb"], "cell": [[5.896, 0.0, 0.0], [0.0, 5.896, 0.0], [0.0, 0.0, 49.10428]], "positions": [[1.090726, 1.867318, 48.51777], [1.090726, 1.867318, 7.6179], [1.090726, 1.867318, 15.82231], [4.057487, 1.109924, 8.691906], [4.057487, 1.109924, 16.896316], [1.838513, 4.786076, 48.616783], [1.838513, 4.786076, 7.716913], [1.838513, 4.786076, 15.921323], [4.805274, 4.028682, 8.790919], [4.805274, 4.028682, 16.995329], [0.684967, 0.459576, 2.051102], [0.684967, 0.459576, 10.255512], [0.684967, 0.459576, 18.459922], [2.105183, 3.242244, 2.051102], [2.105183, 3.242244, 10.255512], [2.105183, 3.242244, 18.459922], [1.090726, 1.867318, 4.688714], [1.090726, 1.867318, 12.893124], [1.090726, 1.867318, 21.097534], [4.057487, 1.109924, 3.614709], [4.057487, 1.109924, 11.819119], [4.057487, 1.109924, 20.023529], [1.838513, 4.786076, 4.589701], [1.838513, 4.786076, 12.794111], [1.838513, 4.786076, 20.998521], [4.805274, 4.028682, 3.515695], [4.805274, 4.028682, 11.720105], [4.805274, 4.028682, 19.924515], [5.211033, 5.436424, 6.153307], [5.211033, 5.436424, 14.357717], [3.790817, 2.653756, 6.153307], [3.790817, 2.653756, 14.357717], [3.790817, 2.653756, 22.562127], [-0.0, -0.0, 0.0], [-0.0, -0.0, 8.20441], [-0.0, -0.0, 16.40882], [2.948, 2.948, 8.20441], [2.948, 2.948, 16.40882], [-0.0, -0.0, 4.102205], [-0.0, -0.0, 12.306615], [-0.0, -0.0, 20.511025], [2.948, 2.948, 4.102205], [2.948, 2.948, 12.306615], [2.948, 2.948, 20.511025], [2.984602, 5.615095, 2.051102], [2.984602, 5.615095, 10.255512], [2.984602, 5.615095, 18.459922], [5.840103, 2.67924, 2.051102], [5.840103, 2.67924, 10.255512], [5.840103, 2.67924, 18.459922], [2.911398, 0.280905, 6.153307], [2.911398, 0.280905, 14.357717], [0.055897, 3.21676, 6.153307], [0.055897, 3.21676, 14.357717], [0.055897, 3.21676, 22.562127], [1.344059, 1.605698, 24.2416], [1.344059, 1.605698, 32.408415], [1.344059, 1.605698, 40.575232], [4.247532, 1.301931, 24.915162], [4.247532, 1.301931, 33.081978], [4.247532, 1.301931, 41.248794], [4.247532, 1.301931, 0.31133], [1.648468, 4.594069, 24.292502], [1.648468, 4.594069, 32.459317], [1.648468, 4.594069, 40.626134], [4.551941, 4.290302, 24.966064], [4.551941, 4.290302, 33.13288], [4.551941, 4.290302, 41.299696], [4.551941, 4.290302, 0.362232], [0.455771, 0.053818, 26.645536], [0.455771, 0.053818, 34.812352], [0.455771, 0.053818, 42.979168], [2.515182, 3.02651, 26.645536], [2.515182, 3.02651, 34.812352], [2.515182, 3.02651, 42.979168], [1.344059, 1.605698, 29.049472], [1.344059, 1.605698, 37.216288], [1.344059, 1.605698, 45.383104], [4.247532, 1.301931, 28.375909], [4.247532, 1.301931, 36.542726], [4.247532, 1.301931, 44.709542], [1.648468, 4.594069, 28.99857], [1.648468, 4.594069, 37.165386], [1.648468, 4.594069, 45.332202], [4.551941, 4.290302, 28.325008], [4.551941, 4.290302, 36.491823], [4.551941, 4.290302, 44.65864], [5.440229, 5.842182, 22.562128], [5.440229, 5.842182, 30.728944], [5.440229, 5.842182, 38.89576], [5.440229, 5.842182, 47.062576], [3.380818, 2.86949, 30.728944], [3.380818, 2.86949, 38.89576], [3.380818, 2.86949, 47.062576], [-0.0, -0.0, 24.603832], [-0.0, -0.0, 32.770647], [-0.0, -0.0, 40.937464], [2.948, 2.948, 24.603832], [2.948, 2.948, 32.770647], [2.948, 2.948, 40.937464], [2.948, 2.948, 0.0], [-0.0, -0.0, 28.68724], [-0.0, -0.0, 36.854056], [-0.0, -0.0, 45.020872], [2.948, 2.948, 28.68724], [2.948, 2.948, 36.854056], [2.948, 2.948, 45.020872], [2.976157, 5.755436, 26.645536], [2.976157, 5.755436, 34.812352], [2.976157, 5.755436, 42.979168], [5.794447, 2.88764, 26.645536], [5.794447, 2.88764, 34.812352], [5.794447, 2.88764, 42.979168], [2.919843, 0.140564, 22.562128], [2.919843, 0.140564, 30.728944], [2.919843, 0.140564, 38.89576], [2.919843, 0.140564, 47.062576], [0.101553, 3.00836, 30.728944], [0.101553, 3.00836, 38.89576], [0.101553, 3.00836, 47.062576]]}, "structure_after_relaxing_A": {"symbols": ["O", "O", "O", "O", "O", "O", "O", "O", "O", "O", "O", "O", "O", "O", "O", "O", "O", "O", "O", "O", "O", "O", "O", "O", "O", "O", "O", "O", "O", "O", "O", "O", "O", "Lu", "Lu", "Lu", "Lu", "Lu", "Lu", "Lu", "Lu", "Lu", "Lu", "Lu", "La", "La", "La", "Y", "Y", "Y", "La", "La", "Y", "Y", "Y", "O", "O", "O", "O", "O", "O", "O", "O", "O", "O", "O", "O", "O", "O", "O", "O", "O", "O", "O", "O", "O", "O", "O", "O", "O", "O", "O", "O", "O", "O", "O", "O", "O", "O", "O", "O", "O", "O", "O", "Zr", "Zr", "Zr", "Zr", "Zr", "Zr", "Zr", "Zr", "Zr", "Zr", "Zr", "Zr", "Zr", "Sr", "Sr", "Sr", "Pb", "Pb", "Pb", "Sr", "Sr", "Sr", "Sr", "Pb", "Pb", "Pb"], "cell": [[5.896, 0.0, 0.0], [0.0, 5.896, 0.0], [0.0, 0.0, 49.10428]], "positions": [[1.161594, 1.887945, 48.88097], [1.090726, 1.867318, 7.6179], [1.087199, 1.859144, 15.813488], [4.057487, 1.109924, 8.691906], [3.99833, 1.065913, 16.848119], [1.986905, 4.846621, 48.873065], [1.838513, 4.786076, 7.716913], [1.811585, 4.770744, 15.915362], [4.805274, 4.028682, 8.790919], [4.787451, 4.031122, 17.061967], [0.672729, 0.409684, 2.075927], [0.684967, 0.459576, 10.255512], [0.660926, 0.485564, 18.471627], [2.151335, 3.200002, 2.041359], [2.105183, 3.242244, 10.255512], [2.102562, 3.262222, 18.473626], [1.134538, 1.849325, 4.708185], [1.090726, 1.867318, 12.893124], [1.011545, 1.915647, 21.058315], [4.114526, 1.13725, 3.600966], [4.057487, 1.109924, 11.819119], [4.016919, 1.13397, 20.019521], [1.896313, 4.810889, 4.546657], [1.838513, 4.786076, 12.794111], [1.65215, 4.672355, 21.069311], [4.840175, 4.011207, 3.501824], [4.805274, 4.028682, 11.720105], [4.760879, 4.06133, 20.024138], [5.219432, 5.419972, 6.154912], [5.211033, 5.436424, 14.357717], [3.799687, 2.646608, 6.156437], [3.790817, 2.653756, 14.357717], [3.725493, 2.815543, 22.621206], [0.057094, -0.07854, 0.033592], [0.0, 0.0, 8.20441], [-0.011197, 0.011828, 16.413122], [2.948, 2.948, 8.20441], [2.937823, 2.945516, 16.414707], [0.014198, -0.022715, 4.111925], [0.0, 0.0, 12.306615], [-0.023643, 0.056694, 20.520264], [2.975193, 2.955872, 4.102191], [2.948, 2.948, 12.306615], [2.907425, 2.948391, 20.542546], [2.991091, 5.660155, 2.054543], [2.984602, 5.615095, 10.255512], [2.975796, 5.621578, 18.454943], [5.802099, 2.605895, 1.995241], [5.840103, 2.67924, 10.255512], [5.844937, 2.724793, 18.5532], [2.912294, 0.287402, 6.156398], [2.911398, 0.280905, 14.357717], [0.056845, 3.195752, 6.151411], [0.055897, 3.21676, 14.357717], [0.104746, 3.355334, 22.477587], [1.17403, 1.720485, 24.071392], [1.344059, 1.605698, 32.408415], [1.350863, 1.616668, 40.570856], [4.082864, 1.198635, 24.896162], [4.247532, 1.301931, 33.081978], [4.29714, 1.383654, 41.270953], [4.188093, 1.352421, 0.572776], [1.526175, 4.512276, 24.148705], [1.648468, 4.594069, 32.459317], [1.616521, 4.603066, 40.624896], [4.50657, 4.277755, 24.968658], [4.551941, 4.290302, 33.13288], [4.470048, 4.391838, 41.267919], [4.668363, 4.121573, 0.598256], [0.423429, -0.174052, 26.602001], [0.455771, 0.053818, 34.812352], [0.440462, 0.211661, 42.97416], [2.548152, 3.047154, 26.613475], [2.515182, 3.02651, 34.812352], [2.520545, 3.015471, 42.978246], [1.381651, 1.540527, 29.00089], [1.344059, 1.605698, 37.216288], [1.381221, 1.607694, 45.325481], [4.219288, 1.257472, 28.423175], [4.247532, 1.301931, 36.542726], [4.327164, 1.443824, 44.648519], [1.598473, 4.532626, 28.997126], [1.648468, 4.594069, 37.165386], [1.637423, 4.6355, 45.281111], [4.53221, 4.289767, 28.337429], [4.551941, 4.290302, 36.491823], [4.427034, 4.450556, 44.74966], [5.298087, 5.565523, 22.630344], [5.451268, 5.741116, 30.717015], [5.440229, 5.842182, 38.89576], [5.457206, 6.182732, 47.03173], [3.377467, 2.894944, 30.721315], [3.380818, 2.86949, 38.89576], [3.302619, 2.792459, 47.103192], [-0.08948, 0.125271, 24.549811], [0.0, 0.0, 32.770647], [-0.010382, -0.024128, 40.922358], [2.94467, 2.970365, 24.545843], [2.948, 2.948, 32.770647], [2.946338, 2.976699, 40.943387], [2.905027, 2.981833, 0.043648], [-0.013226, 0.060954, 28.68139], [0.0, 0.0, 36.854056], [0.003979, -0.056694, 45.01797], [2.947922, 2.935436, 28.671667], [2.948, 2.948, 36.854056], [2.930056, 2.983744, 45.015131], [2.965503, 5.745125, 26.687496], [2.976157, 5.755436, 34.812352], [2.973738, 5.811374, 42.982367], [5.84904, 3.224081, 26.610819], [5.794447, 2.88764, 34.812352], [5.801183, 2.660757, 42.983759], [2.872237, 0.223552, 22.570464], [2.913632, 0.133949, 30.71623], [2.919843, 0.140564, 38.89576], [2.949123, 0.157313, 46.962719], [0.088782, 3.144047, 30.712512], [0.101553, 3.00836, 38.89576], [-4.8e-05, 2.685125, 47.039338]]}}, "run_times": ["r²SCAN relaxation of a strained layer in the DFT code, 4 runs (20 atoms): 57 to 123 s each on 16 vCPUs (AMD EPYC, Intel Xeon).", "r²SCAN bands and permittivity of a strained layer in the DFT code, 2 runs (20 atoms): 127 to 267 s each on 16 vCPUs (AMD EPYC, Intel Xeon).", "r²SCAN, HSE06, dielectric-dependent hybrid and spin–orbit levels of a strained layer in the DFT code, 2 runs (20 atoms): 246 to 364 s each on 16 vCPUs (Intel Xeon).", "r²SCAN relaxation of the superlattice (120 atoms): 359 s on 16 vCPUs (AMD EPYC)."]}